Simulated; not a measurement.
{"formula": "SrSiH6", "space_group": "R-3m", "property": "relaxed structure and formation energy", "method": {"name": "r²SCAN", "program": "dft", "known_error": "On compounds other than oxides and halides in our tests, it missed measured formation enthalpies by 0.06 eV per atom and volumes by 1.6% on average. Its competing phases and elements may have used any of our builds. Put on one zero, their energies agreed within 0.13 meV per atom in nine of ten, but about one magnetic run in fifty ended in another state."}, "notes": ["A learned potential took the relaxation's first steps, and DFT finished it. No distortion of lower symmetry was looked for, except any that an order of spins or orbitals brings, so the crystal may be unstable against one.", "The hull is built from a list of measured and predicted phases of these elements, in the same method. Most of those were relaxed by a learned potential and then loosely by DFT, which in a few left the potential's cell as it was.", "The formation energy leaves out zero-point energy, which matters with so much hydrogen.", "The formation energy is relative to fcc Sr (ferromagnetic in r²SCAN, unlike the real metal; the moments lower that metal by about 8 meV per Sr atom), diamond Si and H₂ molecules.", "The gap in r²SCAN is typically 20 to 30% too narrow, by our tests."], "values": {"formation_energy_eV_per_atom": -0.274, "energy_above_hull_meV_per_atom": 6, "cohesive_energy_eV_per_atom": 2.83, "band_gap_eV": 2.43, "gap_is_direct": false, "least_direct_gap_eV": 3.39, "density_g_per_cm3": 2.59, "volume_Å3_per_atom": 9.75, "magnetic_order": "none", "dimensions_of_bonding": 3, "is_polar": false, "nearest_neighbours_Å": {"Si–H": 1.59, "Sr–H": 2.51}, "neighbours": {"Sr": "12 H (6 at 2.51 and 6 at 2.53 Å)", "Si": "6 H at 1.59 Å [SiH₆ octahedron]", "H": "1 Si at 1.59 Å and 2 Sr at 2.51 and 2.53 Å"}, "shortest_distances_of_other_pairs_Å": {"Sr–Si": 3.11}, "lowest_mixture_of_other_formulas": [{"formula": "SiH4", "space_group": "P2_1/c", "share_of_atoms": 0.625, "formation_energy_eV_per_atom": -0.004, "structure_is_from": "the Materials Project"}, {"formula": "SrH2", "space_group": "Pnma", "share_of_atoms": 0.375, "formation_energy_eV_per_atom": -0.661, "structure_is_from": "the Materials Project"}], "energy_above_that_mixture_meV_per_atom": -24}, "structure": {"cell": {"a": 6.592, "c": 6.221}, "sites": [["Sr", "3a", 0, 0, 0], ["Si", "3b", 0, 0, 0.5], ["H", "18h", 0.1117, 0.8883, 0.6526]], "relaxed_in": "r²SCAN", "before_relaxation": {"source": "a calculated one from the Alexandria database", "space_group": "R-3m", "cell": {"a": 6.553, "c": 6.185}, "sites": [["Sr", "3a", 0, 0, 0], ["Si", "3b", 0, 0, 0.5], ["H", "18h", 0.1127, 0.8873, 0.6543]]}}, "notes_on_the_results": {"notes": ["Through its 12 H, Sr shares faces with 2 Si, edges with 6 Sr, and corners with 6 Si. Through its 6 H, Si shares faces with 2 Sr, and corners with 6 Sr.", "The crystal lies 6 meV per atom above another structure of this formula, one from our own calculations in space group C2/c. That structure has a formation energy of −0.280 eV per atom and 9.7 Å³ per atom, and is listed with 16 atoms in its primitive cell. On its own mesh of k-points, that structure's gap is 3.1 eV in r²SCAN.", "The relaxed crystal is itself among the listed phases, one from Alexandria.", "No moments survive from a start with parallel spins.", "The band gap is indirect, from a point near k = (0.01, 0, 0.55) to Γ. The least direct gap lies at a point near k = (0, 0, 0.3). Here k is in the reciprocal axes of the conventional cell."]}, "run_times": {"relaxation_and_ground_state": ["The learned potential PET-MAD, first guess at the structure, which DFT may not use (8 atoms): 12 s on 4 vCPUs (AMD EPYC).", "r²SCAN single point, 2 runs (8 atoms): 5 s (540 k-points) and 7 s (128 k-points, spin-polarised) on 4 vCPUs (AMD EPYC).", "r²SCAN relaxation (8 atoms, 128 k-points, 6 steps): 6 s on 4 vCPUs (AMD EPYC).", "r²SCAN single point with band energies, 4 runs (8 atoms, 128 k-points): from 4 s (bands at 19 k-points) to 6 s (bands at 28 k-points) on 4 vCPUs, summing to 19 s.", "Together these used 3.3 vCPU-minutes."]}}